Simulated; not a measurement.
{"formula": "Ti6SnBi", "space_group": "Amm2", "property": "magnetic ground state among collinear orders", "method": {"name": "r²SCAN", "program": "dft", "known_error": "On metals with no moment on V to Ni or in an f shell in our tests, it told rightly whether a magnet has a net moment or is an antiferromagnet in 4 of 7, gave moments to 7 of 18 that have no magnetic order, and made weak magnets' moments several times too large. Its competing phases and elements may have used any of our builds. Put on one zero, their energies agreed within 0.13 meV per atom in nine of ten, but about one magnetic run in fifty ended in another state."}, "notes": ["The moments are spins alone, and a site's is that within a sphere whose radius is about 0.4 of its atom's shortest bond.", "A label such as Ti1 counts that element's sites, in the structure's order.", "The values with spin–orbit coupling rest on a further run, with no atom moved and the spins started along c. All the others leave it out.", "r²SCAN can give a metal moments that are too large, or that the real one lacks, and can choose the wrong order."], "caution": "Some of these results are doubtful; see the notes after them.", "values": {"magnetic_order": "antiferromagnetic", "kind_of_order_is_decided_in_this_method": true, "net_moment_μB_per_formula_unit": 0.0, "site_moments_μB": {"Ti1": [0.84, -0.84], "Ti2": [0.8, -0.8], "Ti3": [0.16, -0.16], "Ti4": [0.04, -0.04]}, "with_spin_orbit": {"sizes_of_spin_moments_μB": {"Ti": {"from": 0.05, "to": 0.84}}}, "without_it_on_the_same_k_points": {"sizes_of_spin_moments_μB": {"Ti": {"from": 0.05, "to": 0.84}}}, "list_of_orders": [{"order": "the ground state's order (spins opposed in none of the Ti2–Ti3 pairs at 2.90 Å, none of the Ti3–Ti3 pairs at 3.04 Å, all of the Ti1–Ti3 pairs at 3.14 Å and all of the Ti1–Ti2 pairs at 4.57 Å)", "energy_meV_per_magnetic_atom": -24}, {"order": "spins opposed in none of the Ti2–Ti3 pairs at 2.90 Å, all of the Ti3–Ti3 pairs at 3.04 Å, half of the Ti1–Ti3 pairs at 3.14 Å and half of the Ti1–Ti2 pairs at 4.57 Å", "energy_meV_per_magnetic_atom": -9.4}, {"order": "spins opposed in all of the Ti2–Ti3 pairs at 2.90 Å, all of the Ti3–Ti3 pairs at 3.04 Å, half of the Ti1–Ti3 pairs at 3.14 Å and half of the Ti1–Ti2 pairs at 4.57 Å", "energy_meV_per_magnetic_atom": -6.3}, {"order": "parallel spins (0.9 μB on only 1/3 of the Ti)", "energy_meV_per_magnetic_atom": 0}]}, "structure": {"cell": {"a": 4.764, "b": 6.264, "c": 9.839}, "sites": [["Ti", "2a", 0, 0, 0], ["Ti", "2b", 0.5, 0, 0.2551], ["Ti", "4d", 0, 0.239, 0.7169], ["Ti", "4e", 0.5, 0.2321, 0.5347], ["Sn", "2a", 0, 0, 0.4562], ["Bi", "2b", 0.5, 0, 0.7975]], "relaxed_in": "r²SCAN", "starting_structure": "a calculated one from the Alexandria database"}, "ground_state": {"method": "r²SCAN", "program": "dft", "energy_above_hull_meV_per_atom": 15}, "notes_on_the_results": {"notes": ["By their coarse meshes of k-points, the list's energies can be several meV off.", "Another structure of this formula, one from OQMD in space group Pm-3, lies 12 meV per atom below the crystal.", "Spins are parallel out to 3.46 Å, and opposed in all of the Ti1–Ti2 pairs at 4.61 Å and in none of the Ti1–Ti1 pairs at 4.76 Å. That leaves out the Ti atoms with smaller moments. The spins form alternating (010) layers, 3.1 Å apart.", "This is the lowest state found from ten collinear starts. The list's distances and energies, per magnetic atom, are from rougher runs with fewer k-points, on the structure relaxed from parallel spins. With the two compared states relaxed and with the full k-points, this state lies 32 meV per magnetic atom below parallel spins. The list leaves out further states, from +1.1 up. The atoms that count as magnetic here are 1/3 of the Ti."]}}